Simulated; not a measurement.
{"formula": "C14H15N5S2", "space_group": "P-1", "property": "electric field gradients and quadrupole couplings", "method": {"name": "r²SCAN+rVV10", "program": "dft", "known_error": "In our tests on 74 crystals, 83 quadrupole couplings of various elements lay typically 10% from the measured ones, and within 25% four times in five, though small ones can be far off."}, "notes": ["The gradients are for atoms at rest. Vzz is the tensor's principal value of largest size. A coupling is the size of eQVzz/h, for the isotope's tabulated quadrupole moment Q (Stone, IAEA, INDC(NDS)-0833, 2021). A site's number counts its element's sites in the structure's order.", "Our tests had no ²H, and no ¹⁴N in a molecule. Where water or a CH₃, NH₃ or NH₄ group turns, a measured coupling is an average, and can be far smaller.", "The remaining notes are on the crystal's structure and ground state.", "In a crystal of molecules, the gap in r²SCAN+rVV10 was typically 35 to 45% narrower than by G₀W₀ in our tests."], "caution": "Some of these results are doubtful; see the notes after them.", "values": {"sites": {"C1": {"Vzz_1e21_V_per_m2": 2.77, "asymmetry": 0.2}, "C2": {"Vzz_1e21_V_per_m2": 3.01, "asymmetry": 0.09}, "C3": {"Vzz_1e21_V_per_m2": 3.06, "asymmetry": 0.1}, "C4": {"Vzz_1e21_V_per_m2": 3.17, "asymmetry": 0.05}, "C5": {"Vzz_1e21_V_per_m2": 2.47, "asymmetry": 0.66}, "C6": {"Vzz_1e21_V_per_m2": 3.55, "asymmetry": 0.1}, "C7": {"Vzz_1e21_V_per_m2": 2.81, "asymmetry": 0.25}, "C8": {"Vzz_1e21_V_per_m2": 3.14, "asymmetry": 0.64}, "C9": {"Vzz_1e21_V_per_m2": 3.32, "asymmetry": 0.68}, "C10": {"Vzz_1e21_V_per_m2": 3.14, "asymmetry": 0.58}, "C11": {"Vzz_1e21_V_per_m2": 2.4, "asymmetry": 0.46}, "C12": {"Vzz_1e21_V_per_m2": 2.61, "asymmetry": 0.38}, "C13": {"Vzz_1e21_V_per_m2": 2.43, "asymmetry": 0.83}, "C14": {"Vzz_1e21_V_per_m2": 1.86, "asymmetry": 0.92}, "H1": {"Vzz_1e21_V_per_m2": 2.94, "asymmetry": 0.07, "isotope": "2H", "quadrupole_coupling_size_MHz": 0.203, "highest_NQR_line_MHz": 0.156}, "H2": {"Vzz_1e21_V_per_m2": 2.79, "asymmetry": 0.07, "isotope": "2H", "quadrupole_coupling_size_MHz": 0.193, "highest_NQR_line_MHz": 0.148}, "H3": {"Vzz_1e21_V_per_m2": 2.74, "asymmetry": 0.08, "isotope": "2H", "quadrupole_coupling_size_MHz": 0.189, "highest_NQR_line_MHz": 0.146}, "H4": {"Vzz_1e21_V_per_m2": 2.86, "asymmetry": 0.05, "isotope": "2H", "quadrupole_coupling_size_MHz": 0.198, "highest_NQR_line_MHz": 0.151}, "H5": {"Vzz_1e21_V_per_m2": 2.88, "asymmetry": 0.06, "isotope": "2H", "quadrupole_coupling_size_MHz": 0.199, "highest_NQR_line_MHz": 0.152}, "H6": {"Vzz_1e21_V_per_m2": 2.78, "asymmetry": 0.01, "isotope": "2H", "quadrupole_coupling_size_MHz": 0.192, "highest_NQR_line_MHz": 0.145}, "H7": {"Vzz_1e21_V_per_m2": 2.8, "asymmetry": 0.08, "isotope": "2H", "quadrupole_coupling_size_MHz": 0.194, "highest_NQR_line_MHz": 0.149}, "H8": {"Vzz_1e21_V_per_m2": 2.86, "asymmetry": 0.04, "isotope": "2H", "quadrupole_coupling_size_MHz": 0.198, "highest_NQR_line_MHz": 0.15}, "H9": {"Vzz_1e21_V_per_m2": 2.79, "asymmetry": 0.08, "isotope": "2H", "quadrupole_coupling_size_MHz": 0.193, "highest_NQR_line_MHz": 0.148}, "H10": {"Vzz_1e21_V_per_m2": 2.72, "asymmetry": 0.07, "isotope": "2H", "quadrupole_coupling_size_MHz": 0.188, "highest_NQR_line_MHz": 0.145}, "H11": {"Vzz_1e21_V_per_m2": 3.45, "asymmetry": 0.16, "isotope": "2H", "quadrupole_coupling_size_MHz": 0.239, "highest_NQR_line_MHz": 0.188}, "H12": {"Vzz_1e21_V_per_m2": 2.78, "asymmetry": 0.05, "isotope": "2H", "quadrupole_coupling_size_MHz": 0.192, "highest_NQR_line_MHz": 0.147}, "H13": {"Vzz_1e21_V_per_m2": 3.29, "asymmetry": 0.18, "isotope": "2H", "quadrupole_coupling_size_MHz": 0.227, "highest_NQR_line_MHz": 0.181}, "H14": {"Vzz_1e21_V_per_m2": 2.77, "asymmetry": 0.01, "isotope": "2H", "quadrupole_coupling_size_MHz": 0.191, "highest_NQR_line_MHz": 0.144}, "H15": {"Vzz_1e21_V_per_m2": 2.89, "asymmetry": 0.07, "isotope": "2H", "quadrupole_coupling_size_MHz": 0.2, "highest_NQR_line_MHz": 0.153}, "N1": {"Vzz_1e21_V_per_m2": -9.98, "asymmetry": 0.45, "Vzz_axis": "at 59° to its shortest bond (to C)", "isotope": "14N", "quadrupole_coupling_size_MHz": 4.93, "highest_NQR_line_MHz": 4.26}, "N2": {"Vzz_1e21_V_per_m2": -10.3, "asymmetry": 0.43, "Vzz_axis": "at 58° to its shortest bond (to C)", "isotope": "14N", "quadrupole_coupling_size_MHz": 5.11, "highest_NQR_line_MHz": 4.39}, "N3": {"Vzz_1e21_V_per_m2": -7.36, "asymmetry": 0.31, "Vzz_axis": "along a", "isotope": "14N", "quadrupole_coupling_size_MHz": 3.64, "highest_NQR_line_MHz": 3.01}, "N4": {"Vzz_1e21_V_per_m2": 9.31, "asymmetry": 0.57, "Vzz_axis": "at 47° to its shortest bond (to C)", "isotope": "14N", "quadrupole_coupling_size_MHz": 4.6, "highest_NQR_line_MHz": 4.1}, "N5": {"Vzz_1e21_V_per_m2": -9.8, "asymmetry": 0.41, "Vzz_axis": "at 81° to its shortest bond (to C)", "isotope": "14N", "quadrupole_coupling_size_MHz": 4.84, "highest_NQR_line_MHz": 4.12}, "S1": {"Vzz_1e21_V_per_m2": -20.5, "asymmetry": 0.85, "isotope": "33S", "quadrupole_coupling_size_MHz": 34.4, "highest_NQR_line_MHz": 19.2}, "S2": {"Vzz_1e21_V_per_m2": -19.1, "asymmetry": 0.95, "isotope": "33S", "quadrupole_coupling_size_MHz": 32.0, "highest_NQR_line_MHz": 18.3}}}, "structure": {"cell": {"a": 6.905, "b": 7.798, "c": 14.072, "alpha": 106.81, "beta": 89.43, "gamma": 95.58}, "sites": [["C", "2i", 0.0319, 0.4115, 0.338], ["C", "2i", 0.0485, 0.159, 0.4025], ["C", "2i", 0.1291, 0.269, 0.3472], ["C", "2i", 0.1293, 0.8084, 0.552], ["C", "2i", 0.1461, 0.5541, 0.6161], ["C", "2i", 0.1645, 0.7579, 0.1911], ["C", "2i", 0.2262, 0.6662, 0.5616], ["C", "2i", 0.2178, 0.8792, 0.893], ["C", "2i", 0.224, 0.0081, 0.8422], ["C", "2i", 0.2627, 0.0987, 0.04], ["C", "2i", 0.2598, 0.2287, 0.9894], ["C", "2i", 0.252, 0.4011, 0.6264], ["C", "2i", 0.2751, 0.4239, 0.0427], ["C", "2i", 0.4497, 0.6876, 0.2687], ["H", "2i", 0.096, 0.4981, 0.2957], ["H", "2i", 0.0593, 0.6844, 0.1333], ["H", "2i", 0.0933, 0.792, 0.2628], ["H", "2i", 0.1264, 0.0492, 0.4098], ["H", "2i", 0.1944, 0.8931, 0.509], ["H", "2i", 0.1539, 0.2914, 0.6387], ["H", "2i", 0.223, 0.883, 0.1769], ["H", "2i", 0.2691, 0.2456, 0.3127], ["H", "2i", 0.1946, 0.7371, 0.8532], ["H", "2i", 0.2124, 0.9701, 0.7618], ["H", "2i", 0.27, 0.4784, 0.9116], ["H", "2i", 0.2817, 0.139, 0.1201], ["H", "2i", 0.2792, 0.6712, 0.013], ["H", "2i", 0.3388, 0.3459, 0.5617], ["H", "2i", 0.3646, 0.6409, 0.5254], ["N", "2i", 0.2418, 0.9239, 0.9917], ["N", "2i", 0.245, 0.1832, 0.8906], ["N", "2i", 0.2663, 0.5347, 0.9861], ["N", "2i", 0.2955, 0.4622, 0.1386], ["N", "2i", 0.319, 0.6436, 0.1925], ["S", "2i", 0.415, 0.4945, 0.7336], ["S", "2i", 0.4774, 0.8874, 0.3527]], "relaxed_in": "r²SCAN+rVV10", "starting_structure": "a measured one from the Crystallography Open Database"}, "ground_state": {"method": "r²SCAN+rVV10", "program": "dft", "energy_above_hull_meV_per_atom": 237, "magnetic_order": "none"}, "notes_on_the_results": {"notes": ["By Löwdin's projections, N1's p orbital along the axis of Vzz holds 1.61 electrons, and the two across it 1.13 each on average; N2's p orbital along the axis of Vzz holds 1.62 electrons, and the two across it 1.13 each on average; N5's p orbital along the axis of Vzz holds 1.55 electrons, and the two across it 1.12 each on average. These counts move charge from anions to cations, so they compare only between sites with like neighbours, and to about 0.03 electron. In our tests such counts followed large changes of a gradient, but not always those of about 10%.", "Where the asymmetry is near 1, Vzz's sign and axis say little.", "The remaining notes are on the crystal's structure and ground state.", "Its volume ends 7% smaller than in the measured structure from which it began. The calculation leaves out thermal and zero-point expansion."]}, "run_times": {"this_property": ["r²SCAN+rVV10 single point with electric field gradients (72 atoms, 60 k-points): 36 s on 16 vCPUs (Intel Xeon).", "r²SCAN+rVV10 single point (72 atoms, 60 k-points): 56 s on 16 vCPUs (Intel Xeon).", "Together these used 25 vCPU-minutes."]}}